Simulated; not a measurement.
{"material": "amorphous SiO₂/largely crystalline HfO₂ with an oxide layer of 75% Ba and 25% Lu", "family": "dipole layers between amorphous silica and largely crystalline hafnia", "design": {"dopant": "Ba", "codopant": "Lu", "share": 25}, "added_cations_1e14_per_cm2": {"Ba": 5.44, "Lu": 1.81}, "method": "Learned potentials made this structure. NEP89 quenched the two films, and PET-MAD relaxed them, and then, with every mass set to 25 u, melted the middle of the stack at 5000 K, held it at 3200 K for 4.5 ps, cooled it to 1400 K in 9 ps and then to 100 K, and relaxed it. r²SCAN at 500 eV (PAW, Γ point, dipole correction) then relaxed it for up to 12 steps, towards 0.12 eV/Å. Atoms tagged 0 stayed where the potentials put them, and those tagged 2 moved as one body. The undoped stacks' and crystalline oxides' values were calculated beforehand in the DFT code, with the same PAW files. A threshold shift is the vacuum step of a blank, which is the same stack with a layer of HfO₂, less this stack's.", "check_against_measurements": "This method missed its check: for six elements, differences between mean shifts were 0.32 V off, where 0.25 was allowed and predicting no change gives 0.44. That supports a large change's direction, and not its size. The other quantities are unchecked. No measured shift was compared for Ba. No measured shift was compared for Lu.", "limits": "There is no silicon channel, gate metal or fixed charge, and the layer was put at the interface by hand. The potentials have no explicit long-range electrostatics. PET-MAD's energies favour large dipoles more than r²SCAN's do, so it probably exaggerates differences between layers. The slab's free faces can set its gap. The melt's height is fixed by an assumed volume for each oxide, which the added thickness mostly repeats.", "note": "This is one small glass. Its step scatters from glass to glass by 0.6 to 1.2 V, depending on the layer, so only the mean of many is a prediction. A state's shares are as the DFT code divides it among the atoms, and another division would give other shares.", "zero_of_the_shifts": "The blank only adds HfO₂ to HfO₂, which should shift nothing, yet its vacuum step lies 0.26 ± 0.05 V from that of the stack with no layer, for an unknown cause. So the zero of these shifts is unsure by about that much, and those from the blank were mostly more negative than the measured ones.", "threshold_shift_of_all_cells_V": {"mean": -1.091, "standard_error": 0.083, "cells": 128, "mean_from_the_stack_with_no_layer": -0.827}, "r2SCAN": {"vacuum_step_hafnia_less_silica_eV": -0.599, "slab_gap_eV": 4.199, "highest_filled_state_shares": {"O": 0.94, "Si": 0.0, "Hf": 0.03, "Ba": 0.02, "Lu": 0.01}, "lowest_empty_state_shares": {"O": 0.4, "Si": 0.0, "Hf": 0.59, "Ba": 0.0, "Lu": 0.0}, "threshold_shift_V": -0.972, "largest_force_left_eV_per_angstrom": 0.111, "dopants": {"Ba": {"effective_coordination_number": 5.43, "oxygen_bond_angstrom": 2.689, "share_of_its_oxygens_on_Si": 0.53, "share_of_its_oxygens_on_Hf": 0.53}, "Lu": {"effective_coordination_number": 4.64, "oxygen_bond_angstrom": 2.147, "share_of_its_oxygens_on_Si": 0.67, "share_of_its_oxygens_on_Hf": 0.33}}, "Si_O_Si_bridges": 43, "oxygens_on_one_Si": 11, "O_O_bonds": 0}, "structure_from_the_learned_potentials": {"cell_angstrom": [10.5, 10.5, 30.0], "elements": "O Si Si O O Si Si O O Si O O O O O O Si Si O O O O O Si O O O O O Si O O Si Si Si O O O O O Si O Si O O Si O Si O O O O O O Si Si Si O Si O Si O O O O O Si Si Si O O O O O O O Hf O O Hf Hf O Hf O Hf O O Hf O O O Hf O O Hf O Hf O O Hf O O O O Hf O O O Hf Hf O O O Hf O Hf O Hf O O O Hf O Hf O Hf O O O Hf O O Hf O O Hf O Hf O O O Hf O O Ba O Ba Lu Ba O O O O Ba O Ba O Ba O Lu O", "tags": "01110110100100100000110011110000010110001101001101000110001101001101100012212112121121211212222111121122221221122221211121122112121112212211212211111111111111111", "positions_angstrom": [[3.617, 1.126, 7.623], [3.313, 2.276, 11.814], [8.567, 4.208, 11.761], [5.558, 9.849, 13.752], [2.63, 7.328, 5.796], [5.857, 6.169, 15.026], [4.649, 0.709, 13.995], [6.095, 4.151, 6.033], [4.642, 6.284, 16.049], [1.507, 3.139, 6.419], [9.418, 0.23, 6.25], [1.912, 7.882, 10.33], [2.141, 4.634, 6.18], [0.182, 6.115, 6.242], [5.561, 1.829, 14.669], [10.441, 2.784, 6.087], [6.279, 2.517, 6.224], [1.749, 6.162, 6.572], [7.219, 9.412, 7.102], [8.988, 1.961, 8.173], [3.715, 7.946, 13.635], [1.947, 2.724, 12.499], [2.459, 2.173, 5.522], [8.832, 9.543, 7.203], [5.448, 4.976, 13.937], [5.367, 8.308, 11.532], [8.629, 8.31, 10.594], [10.227, 10.249, 11.173], [9.32, 8.074, 6.807], [2.61, 7.685, 8.892], [4.846, 8.746, 6.563], [6.202, 2.205, 7.822], [6.778, 5.261, 7.024], [8.99, 9.845, 10.241], [9.443, 6.507, 7.178], [7.996, 0.628, 10.395], [6.99, 4.299, 12.047], [1.699, 2.822, 8.014], [9.465, 6.393, 8.81], [7.808, 2.2, 5.772], [0.05, 9.627, 12.616], [4.897, 5.903, 11.36], [3.26, 8.761, 6.34], [9.157, 5.672, 11.235], [5.09, 1.649, 5.507], [9.194, 1.832, 6.548], [2.914, 1.901, 10.222], [5.17, 8.37, 13.139], [9.324, 9.931, 8.701], [9.024, 3.187, 10.518], [3.969, 6.852, 9.206], [2.619, 8.9, 7.817], [6.53, 4.688, 8.524], [6.622, 2.649, 10.066], [5.43, 4.7, 12.289], [3.077, 2.262, 8.65], [6.088, 8.315, 7.469], [6.265, 6.781, 6.979], [8.506, 6.747, 10.171], [1.18, 9.02, 15.817], [3.602, 1.123, 5.992], [4.418, 3.486, 11.89], [8.343, 5.433, 6.679], [1.749, 6.509, 8.18], [9.342, 3.728, 13.072], [1.513, 5.573, 12.674], [5.746, 3.326, 8.901], [8.15, 2.078, 9.668], [5.414, 7.19, 10.253], [5.972, 8.356, 9.102], [3.092, 10.142, 5.489], [4.138, 3.494, 8.75], [6.341, 2.706, 20.745], [0.206, 7.921, 22.487], [0.255, 9.672, 24.442], [4.228, 9.248, 20.281], [1.621, 9.67, 22.967], [9.809, 10.367, 13.856], [6.495, 7.878, 18.535], [6.87, 2.664, 22.985], [2.553, 7.943, 20.293], [5.459, 0.918, 22.497], [0.46, 2.943, 16.948], [4.002, 1.239, 19.266], [9.462, 4.414, 24.077], [1.028, 4.16, 18.632], [8.314, 9.668, 24.507], [0.104, 4.483, 20.327], [9.392, 2.627, 20.288], [7.981, 4.413, 22.699], [1.464, 2.703, 20.84], [6.87, 6.164, 22.985], [3.057, 9.668, 24.501], [8.316, 6.168, 24.507], [1.621, 2.669, 22.964], [7.187, 5.91, 16.033], [5.694, 7.899, 20.428], [6.556, 4.382, 18.633], [8.003, 10.041, 16.474], [6.873, 9.666, 22.981], [9.068, 5.205, 19.155], [6.767, 9.631, 20.821], [5.5, 2.664, 24.458], [5.454, 4.413, 22.499], [1.62, 6.17, 22.967], [2.736, 7.921, 22.683], [8.892, 2.739, 17.328], [7.984, 7.916, 22.694], [9.46, 7.916, 24.077], [5.33, 4.659, 20.372], [6.76, 6.134, 20.786], [5.456, 7.909, 22.498], [8.314, 2.663, 24.511], [9.462, 0.917, 24.076], [5.501, 6.162, 24.458], [1.387, 0.122, 14.805], [0.204, 4.419, 22.486], [7.61, 6.172, 18.077], [0.478, 1.899, 15.224], [1.486, 9.696, 20.824], [0.257, 2.67, 24.443], [5.516, 0.737, 20.342], [2.45, 7.909, 18.428], [4.203, 4.418, 24.079], [5.499, 9.666, 24.448], [2.581, 2.588, 19.045], [1.325, 6.172, 20.761], [2.738, 0.918, 22.681], [9.384, 10.126, 19.454], [4.203, 7.917, 24.079], [4.194, 6.519, 20.409], [6.921, 0.948, 18.829], [0.203, 0.767, 20.29], [2.734, 4.422, 22.683], [0.256, 6.168, 24.444], [7.965, 9.502, 18.285], [0.209, 0.924, 22.485], [4.204, 0.916, 24.078], [3.903, 4.055, 19.232], [0.887, 1.408, 18.556], [7.987, 0.916, 22.691], [7.881, 2.774, 19.026], [3.058, 2.669, 24.494], [3.057, 6.171, 24.498], [8.16, 1.619, 14.837], [10.393, 8.038, 12.791], [3.862, 8.68, 16.507], [1.996, 7.583, 12.439], [0.736, 6.591, 17.37], [1.633, 9.895, 12.926], [4.035, 1.024, 12.515], [2.521, 2.715, 17.039], [8.889, 7.664, 17.687], [1.267, 4.824, 10.333], [0.504, 4.575, 15.814], [4.73, 3.579, 16.456], [6.946, 6.455, 10.177], [8.847, 8.126, 14.958], [6.266, 7.446, 14.051], [0.796, 3.961, 13.792], [3.392, 0.352, 14.995]]}, "structure_after_r2SCAN": {"cell_angstrom": [10.5, 10.5, 30.0], "elements": "O Si Si O O Si Si O O Si O O O O O O Si Si O O O O O Si O O O O O Si O O Si Si Si O O O O O Si O Si O O Si O Si O O O O O O Si Si Si O Si O Si O O O O O Si Si Si O O O O O O O Hf O O Hf Hf O Hf O Hf O O Hf O O O Hf O O Hf O Hf O O Hf O O O O Hf O O O Hf Hf O O O Hf O Hf O Hf O O O Hf O Hf O Hf O O O Hf O O Hf O O Hf O Hf O O O Hf O O Ba O Ba Lu Ba O O O O Ba O Ba O Ba O Lu O", "tags": "01110110100100100000110011110000010110001101001101000110001101001101100012212112121121211212222111121122221221122221211121122112121112212211212211111111111111111", "positions_angstrom": [[3.617, 1.126, 7.623], [3.417, 2.228, 11.785], [8.589, 4.27, 11.695], [5.712, 9.861, 13.684], [2.63, 7.328, 5.796], [5.972, 6.229, 14.929], [4.84, 0.76, 13.819], [6.095, 4.151, 6.033], [4.807, 6.392, 15.991], [1.507, 3.139, 6.419], [9.418, 0.23, 6.25], [1.899, 7.883, 10.307], [2.141, 4.634, 6.18], [0.182, 6.115, 6.242], [5.743, 1.92, 14.422], [10.441, 2.784, 6.087], [6.279, 2.517, 6.224], [1.749, 6.162, 6.572], [7.219, 9.412, 7.102], [8.988, 1.961, 8.173], [3.835, 7.974, 13.674], [2.125, 2.501, 12.68], [2.459, 2.173, 5.522], [8.832, 9.543, 7.203], [5.482, 5.01, 13.886], [5.318, 8.341, 11.476], [8.637, 8.361, 10.624], [10.435, 10.203, 11.013], [9.32, 8.074, 6.807], [2.61, 7.685, 8.892], [4.846, 8.746, 6.563], [6.202, 2.205, 7.822], [6.778, 5.261, 7.024], [9.078, 9.874, 10.248], [9.443, 6.507, 7.178], [8.133, 0.686, 10.47], [7.021, 4.317, 12.008], [1.699, 2.822, 8.014], [9.465, 6.393, 8.81], [7.808, 2.2, 5.772], [0.285, 9.628, 12.473], [4.924, 5.927, 11.337], [3.26, 8.761, 6.34], [9.17, 5.746, 11.236], [5.09, 1.649, 5.507], [9.194, 1.832, 6.548], [2.885, 1.925, 10.219], [5.255, 8.4, 13.089], [9.324, 9.931, 8.701], [9.02, 3.293, 10.413], [3.969, 6.852, 9.206], [2.619, 8.9, 7.817], [6.53, 4.688, 8.524], [6.624, 2.62, 10.058], [5.455, 4.714, 12.25], [3.077, 2.262, 8.65], [6.088, 8.315, 7.469], [6.265, 6.781, 6.979], [8.511, 6.805, 10.168], [1.338, 9.271, 15.653], [3.602, 1.123, 5.992], [4.439, 3.513, 11.828], [8.343, 5.433, 6.679], [1.749, 6.509, 8.18], [9.44, 3.752, 12.935], [1.676, 5.507, 12.503], [5.746, 3.326, 8.901], [8.168, 2.104, 9.662], [5.411, 7.199, 10.234], [5.972, 8.356, 9.102], [3.092, 10.142, 5.489], [4.138, 3.494, 8.75], [6.336, 2.85, 20.445], [0.192, 8.094, 22.167], [0.241, 9.845, 24.122], [4.227, 9.443, 19.934], [1.607, 9.843, 22.647], [10.007, 10.443, 13.633], [6.476, 8.102, 18.213], [6.856, 2.837, 22.666], [2.545, 8.089, 20.003], [5.444, 1.092, 22.177], [0.419, 3.087, 16.733], [4.006, 1.429, 18.916], [9.447, 4.588, 23.758], [1.05, 4.338, 18.347], [8.3, 9.841, 24.187], [0.11, 4.659, 20.026], [9.395, 2.825, 19.984], [7.967, 4.586, 22.379], [1.478, 2.868, 20.53], [6.856, 6.338, 22.665], [3.042, 9.842, 24.182], [8.301, 6.341, 24.187], [1.606, 2.842, 22.645], [7.342, 5.993, 15.849], [5.682, 8.085, 20.1], [6.621, 4.497, 18.358], [8.01, 10.185, 16.178], [6.859, 9.839, 22.661], [9.147, 5.462, 18.882], [6.762, 9.798, 20.52], [5.486, 2.837, 24.138], [5.44, 4.586, 22.179], [1.606, 6.344, 22.647], [2.722, 8.094, 22.363], [8.87, 2.836, 17.06], [7.97, 8.089, 22.374], [9.446, 8.09, 23.757], [5.36, 4.819, 20.048], [6.791, 6.324, 20.38], [5.441, 8.082, 22.179], [8.3, 2.836, 24.191], [9.448, 1.09, 23.756], [5.486, 6.335, 24.138], [1.546, 0.31, 14.583], [0.19, 4.592, 22.166], [7.634, 6.352, 17.902], [0.503, 2.023, 15.04], [1.474, 9.859, 20.505], [0.243, 2.843, 24.123], [5.471, 0.872, 20.027], [2.458, 8.028, 18.149], [4.189, 4.591, 23.76], [5.485, 9.839, 24.128], [2.6, 2.792, 18.729], [1.343, 6.351, 20.468], [2.724, 1.091, 22.361], [9.331, 10.43, 19.158], [4.189, 8.09, 23.76], [4.208, 6.689, 20.126], [6.841, 1.076, 18.496], [0.227, 0.956, 19.99], [2.72, 4.595, 22.363], [0.242, 6.341, 24.124], [7.966, 9.671, 17.987], [0.195, 1.097, 22.165], [4.19, 1.09, 23.758], [3.938, 4.242, 18.914], [0.917, 1.588, 18.258], [7.973, 1.089, 22.371], [7.858, 2.849, 18.747], [3.043, 2.842, 24.174], [3.043, 6.344, 24.179], [8.291, 1.722, 14.566], [10.591, 8.045, 12.712], [3.991, 8.855, 16.391], [2.183, 7.542, 12.392], [0.739, 6.762, 17.067], [1.857, 9.892, 12.772], [4.3, 0.987, 12.294], [2.533, 2.92, 16.735], [8.898, 7.86, 17.456], [1.164, 4.844, 10.209], [0.458, 4.714, 15.589], [4.826, 3.586, 16.235], [6.961, 6.484, 10.155], [8.872, 8.257, 14.729], [6.388, 7.442, 13.874], [0.9, 3.949, 13.686], [3.562, 0.511, 14.812]]}, "run_times": ["melt and quench of 2 cells with the learned potential PET-MAD, 64 runs (161 atoms): 1,954 to 5,116 s each on 4 vCPUs (AMD EPYC, Intel Xeon).", "r²SCAN relaxation, 128 runs (161 atoms): 110 to 1,022 s each on 16 vCPUs (AMD EPYC, Intel Xeon).", "HSE06 single point, 4 runs (161 atoms): 421 to 685 s each on 16 vCPUs (AMD EPYC, Intel Xeon)."]}